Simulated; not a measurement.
{"formula": "Ba3Sc2Ge4O14", "space_group": "C2", "property": "electronic permittivity and Born charges", "method": {"name": "HSE06 perturbation theory, with the ions held, on the structure from r²SCAN", "program": "dft", "known_error": "In our tests of HSE06 on 19 crystals without moments, the electronic permittivity was typically 2% from the measured one, and at worst 35% too low."}, "notes": ["The indices and the reflectance, at normal incidence, hold well below the gap and above the vibrations, and the polarisability is by Clausius and Mossotti's relation. A single permittivity is a mean over directions, and the single index and the reflectance follow from the mean electronic permittivity. The principal indices are listed lowest first, and the birefringence is their spread.", "Tensors have x along a and y in the plane of a and b, and a Born tensor is that of the atom at its site's listed position, with a row for each direction of the field. An element's sites are numbered in the structure's order.", "The structure's stability wasn't tested in HSE06.", "The remaining notes are on the crystal's structure and ground state.", "The gap in r²SCAN is typically 20 to 30% too narrow, by our tests."], "caution": "Some of these results are doubtful; see the notes after them.", "structure": {"cell": {"a": 15.1, "b": 8.331, "c": 5.438, "beta": 91.66}, "sites": [["Ba", "2a", 0, 0, 0], ["Ba", "4c", 0.209, 0.6665, 0.9862], ["Sc", "2a", 0, 0.4537, 0], ["Sc", "2b", 0, 0.6641, 0.5], ["Ge", "4c", 0.1258, 0.3338, 0.4705], ["Ge", "4c", 0.1683, 0.9588, 0.5112], ["O", "4c", 0.0612, 0.2683, 0.224], ["O", "4c", 0.0673, 0.6162, 0.199], ["O", "4c", 0.0881, 0.8417, 0.6478], ["O", "4c", 0.0917, 0.4733, 0.687], ["O", "4c", 0.1575, 0.156, 0.6421], ["O", "4c", 0.1746, 0.9543, 0.1981], ["O", "4c", 0.2288, 0.3985, 0.3406]], "relaxed_in": "r²SCAN", "starting_structure": "a guess, made by putting other elements into another crystal's structure, and relaxing or resizing it with learned potentials"}, "values": {"electronic_permittivity": 3.23, "refractive_index": 1.8, "principal_refractive_indices": [1.787, 1.788, 1.819], "birefringence": 0.033, "reflectance_below_the_gap": 0.081, "electronic_polarisability_Å3_per_formula_unit": 34.8, "electronic_permittivity_tensor": [[3.21, 0, -0.04], [0, 3.2, 0], [-0.04, 0, 3.29]], "born_charges_e": [{"site": "Ba1", "mean": 2.76, "tensor": [[2.75, 0, 0.03], [0, 2.88, 0], [0.12, 0, 2.65]]}, {"site": "Ba2", "mean": 2.71, "tensor": [[2.89, -0.03, -0.26], [0.03, 2.54, -0.03], [-0.22, 0.08, 2.68]]}, {"site": "Sc1", "mean": 3.65, "tensor": [[3.09, 0, 0.38], [0, 3.24, 0], [0.55, 0, 4.61]]}, {"site": "Sc2", "mean": 3.68, "tensor": [[3.55, 0, -0.1], [0, 3.49, 0], [-0.88, 0, 4.0]]}, {"site": "Ge1", "mean": 3.42, "tensor": [[3.58, -0.3, -0.12], [-0.3, 3.58, -0.38], [0.11, 0.12, 3.09]]}, {"site": "Ge2", "mean": 3.23, "tensor": [[3.28, 0.05, 0.06], [0.01, 3.38, 0.02], [-0.03, -0.17, 3.03]]}, {"site": "O1", "mean": -1.99, "tensor": [[-1.79, 0.12, -0.67], [0.11, -2.06, 0.06], [-0.59, -0.01, -2.11]]}, {"site": "O2", "mean": -2.48, "tensor": [[-2.48, -0.28, 0.49], [-0.33, -2.0, -0.39], [0.53, -0.65, -2.98]]}, {"site": "O3", "mean": -2.05, "tensor": [[-2.24, -0.63, 0.12], [-0.61, -2.14, -0.06], [0.15, -0.02, -1.76]]}, {"site": "O4", "mean": -1.99, "tensor": [[-1.88, 0.36, 0.31], [0.36, -1.86, -0.32], [0.28, -0.35, -2.23]]}, {"site": "O5", "mean": -1.98, "tensor": [[-1.44, 0.33, -0.19], [0.34, -2.9, 0.12], [-0.21, 0.12, -1.6]]}, {"site": "O6", "mean": -1.88, "tensor": [[-1.74, -0.15, 0.05], [-0.05, -1.76, -0.08], [0.13, -0.04, -2.15]]}, {"site": "O7", "mean": -2.02, "tensor": [[-2.88, -0.37, 0.03], [-0.43, -1.59, -0.03], [-0.04, -0.12, -1.59]]}]}, "ground_state": {"method": "r²SCAN", "program": "dft", "energy_above_hull_meV_per_atom": 1, "magnetic_order": "none"}, "notes_on_the_results": {"notes": ["Those differ slightly, which adds to the error of any difference between the runs, and can by itself fail a check.", "The field's k-mesh was a little too coarse. So HSE06's response is corrected by two thirds of the change that r²SCAN shows from that mesh to a converged one, since HSE06's electronic permittivity changed by about that share in our tests. Uncorrected, the mean electronic permittivity is 3.22."]}, "run_times": {"this_property": ["HSE06 single point (23 atoms, 9 k-points): 12 s on 16 vCPUs (Intel Xeon).", "HSE06 DFPT permittivity and Born charges with their ground state (23 atoms, 9 k-points): 5.6 min on 16 vCPUs (Intel Xeon).", "r²SCAN DFPT permittivity and Born charges with their ground state (23 atoms, 9 k-points): 95 s on 16 vCPUs (Intel Xeon).", "r²SCAN DFPT permittivity and Born charges with their ground state (23 atoms, 30 k-points, further k-points of its own for the field's response): 22 s on 16 vCPUs (Intel Xeon).", "Together these used 2.1 vCPU-hours."]}}